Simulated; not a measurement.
{"formula": "BaInGeF", "space_group": "P4/nmm", "property": "orbital make-up of the electronic states", "method": {"name": "r²SCAN+rVV10, with Löwdin's projections of the states", "program": "our DFT code", "known_error": "In our tests on 61 crystals, our DFT code and VASP agreed within 0.05 eV on a centre and 1 point on a share nine times in ten, but another choice of orbitals often changes a share by 10 to 60% of itself, and typically moves a centre by 0.1 eV, or by 0.3 for an early metal's d and 0.7 for a metal's p."}, "notes": ["Our DFT code projects the states on free atoms' orbitals, made orthogonal by Löwdin's method, and our own script averages over energy, so counts and shares are approximate.", "A shell's centre is the mean energy of the middle 80% of its filled states, over all its element's atoms, and its marks are the means around their 10% and 90% points. Its count includes its share of the bonds, so a formally empty shell has one too.", "What a shell has below the lowest energy that is counted, as in the 2s bands of N, O and F, is left out, so its count can be short.", "Energies are from the Fermi level, and states are counted down to −12 eV, or −17 for Ba 5p, In 5s and Ge 4s. A shell may have gaps between its marks, so its centre is a mean and needn't be a level. Weight in a distant band can pull a mark far out, and the centre too.", "Densities of states are of both spins, and are converged to about 5%, except beside narrow peaks and in dips. Those at the Fermi level are averaged over about 0.1 eV, so beside a steep edge they take in its tail.", "The rest of the states lies in shells that aren't named, such as most elements' outer s, or in no orbital, as between the atoms. Most metals' empty p shells aren't projected on, so their neighbours' counts and shares take in part of that weight.", "The empty d shell of Ba is projected on for the shares, and not for the counts.", "The d shell of Ba is wide enough to take in part of the neighbours' states, so its weight at the Fermi level can be too high.", "These states are calculated without spin–orbit coupling, which would split Ba 5p and In 5p."], "caution": "The crystal's structure or ground state is in some doubt; see the notes after the results.", "values": {"filled_shells": {"Ba 5p": {"electrons_per_atom": 5.9, "centre_eV": -13.62, "lower_mark_eV": -13.8, "upper_mark_eV": -12.6}, "In 5s": {"electrons_per_atom": 1.0, "centre_eV": -6.0, "lower_mark_eV": -10.2, "upper_mark_eV": -2.6}, "In 5p": {"electrons_per_atom": 1.9, "centre_eV": -4.19, "lower_mark_eV": -9.1, "upper_mark_eV": -1.2}, "Ge 4s": {"electrons_per_atom": 1.6, "centre_eV": -7.72, "lower_mark_eV": -10.2, "upper_mark_eV": -3.8}, "Ge 4p": {"electrons_per_atom": 3.1, "centre_eV": -2.17, "lower_mark_eV": -5.3, "upper_mark_eV": -0.7}, "F 2p": {"electrons_per_atom": 5.7, "centre_eV": -6.09, "lower_mark_eV": -6.3, "upper_mark_eV": -5.7}}, "states_at_the_fermi_level_per_eV_per_atom": 0.12, "mean_states_per_eV_per_atom_in_ranges_from_the_fermi_level": {"−1.5 to 0 eV": 0.3, "−0.3 to 0 eV": 0.15, "0 to 0.3 eV": 0.1, "0 to 1.5 eV": 0.089}, "shares_at_the_fermi_level_percent": {"Ge 4p": 59, "In 5s": 15, "In 5p": 10, "Ba 5d": 8, "Ge 4s": 1, "F 2p": 1, "the rest": 5}, "states_at_the_fermi_level_per_eV_per_atom_of_its_element": {"Ba 5d": 0.042, "In 5s": 0.076, "In 5p": 0.05, "Ge 4s": 0.006, "Ge 4p": 0.29, "F 2p": 0.003}}, "structure": {"origin_choice": 2, "cell": {"a": 4.452, "c": 9.552}, "sites": [["Ba", "2c", 0.25, 0.25, 0.3503], ["In", "2a", 0.75, 0.25, 0], ["Ge", "2c", 0.25, 0.25, 0.8178], ["F", "2b", 0.75, 0.25, 0.5]], "relaxed_in": "r²SCAN+rVV10", "starting_structure": "a calculated one, made by putting other elements into a structure from the Materials Project or the Crystallography Open Database and relaxing it with the learned potential PET-OMat"}, "ground_state": {"method": "r²SCAN+rVV10", "program": "our DFT code", "energy_above_hull_meV_per_atom": 0, "magnetic_order": "none"}, "notes_on_the_results": {"notes": ["Within 1.5 eV of the Fermi level the density of states, per eV and atom and averaged over about 0.1 eV, is highest (0.50) at the lower end of that range. Within 1.5 eV of the Fermi level it is lowest (0.053) at +0.45 eV.", "The remaining notes are on the crystal's structure and ground state.", "The ground state's bands, in r²SCAN+rVV10, touch or overlap only slightly, and that functional can close a real gap."]}, "run_times": {"this_property": ["Our DFT code, r²SCAN+rVV10 single point with density of states, 2 runs (8 atoms, 256 k-points, 1,575-point k-mesh for the density of states): 15 to 16 s each on 16 vCPUs (AMD EPYC).", "Of these, the runs added for the analysis of the shells (methods run: r²SCAN+rVV10) used 4.3 vCPU-minutes.", "Of these, the runs added for the analysis of the Fermi level (methods run: r²SCAN+rVV10) used 4.0 vCPU-minutes.", "A calculation may also rest on runs that weren't added for it."]}}